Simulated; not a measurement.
{"formula": "C3H5N7O5", "space_group": "P2_1", "property": "Bader charges", "method": {"name": "r²SCAN+rVV10, with Bader's analysis of the density", "program": "our DFT code", "known_error": "In our tests on over 100 crystals, our DFT code's and VASP's mean charges of an element differed by 0.01 e in the median, and by about 0.3 e at most, in perchlorates, where our DFT code's match a calculation with all the electrons."}, "notes": ["Sites are numbered by element in the order of the structure's list, and are given only where an element's atoms differ by 0.05 e or more.", "A Bader charge is not an oxidation state: in a salt it's usually smaller, and in an alloy it also counts how the atoms share the space.", "Our own script averages the atoms' charges, and gives any maximum of the density on a bond between two like atoms of a non-metal or metalloid to those atoms.", "The remaining notes are on the crystal's structure and ground state.", "In a crystal of molecules, the gap in r²SCAN+rVV10 was typically 35 to 45% narrower than by G₀W₀ in our tests."], "values": {"mean_charges_e": {"C": 1.39, "H": 0.43, "O": -0.67, "N": -0.43}, "charges_of_unlike_sites_e": {"C1": 1.1, "C2": 1.15, "C3": 1.93, "H1": 0.2, "H2": 0.57, "H3": 0.57, "H4": 0.57, "H5": 0.24, "O1": -0.5, "O2": -0.48, "O3": -1.23, "O4": -0.59, "O5": -0.53, "N1": -0.71, "N2": 0.72, "N3": -1.36, "N4": -0.89, "N5": -0.78, "N6": -0.6, "N7": 0.62}, "mean_basin_volumes_Å3": {"C": 6.7, "H": 3.0, "O": 15.3, "N": 11.0}}, "structure": {"cell": {"a": 7.427, "b": 4.969, "c": 10.278, "beta": 95.83}, "sites": [["C", "2a", 0.1167, 0, 0.1642], ["C", "2a", 0.2753, 0.2248, 0.0362], ["C", "2a", 0.3448, 0.6037, 0.6884], ["H", "2a", 0.0515, 0.9449, 0.2494], ["H", "2a", 0.2449, 0.3783, 0.2234], ["H", "2a", 0.2418, 0.921, 0.8912], ["H", "2a", 0.3085, 0.7183, 0.489], ["H", "2a", 0.3537, 0.3767, 0.9931], ["O", "2a", 0.1023, 0.039, 0.6885], ["O", "2a", 0.12, 0.0843, 0.4796], ["O", "2a", 0.3114, 0.6369, 0.8011], ["O", "2a", 0.3407, 0.6057, 0.3351], ["O", "2a", 0.4976, 0.1832, 0.8246], ["N", "2a", 0.1183, 0.8527, 0.0589], ["N", "2a", 0.1586, 0.973, 0.5851], ["N", "2a", 0.2138, 0.2297, 0.1537], ["N", "2a", 0.2175, 0.9979, 0.9807], ["N", "2a", 0.2742, 0.7617, 0.582], ["N", "2a", 0.4593, 0.4254, 0.6357], ["N", "2a", 0.4638, 0.7385, 0.2864]], "relaxed_in": "r²SCAN+rVV10", "starting_structure": "a measured one from the Crystallography Open Database"}, "ground_state": {"method": "r²SCAN+rVV10", "program": "our DFT code", "energy_above_hull_meV_per_atom": 502, "magnetic_order": "none"}, "run_times": {"this_property": ["Our DFT code, r²SCAN+rVV10 single point with Bader charges (40 atoms, 100 k-points): 35 s on 16 vCPUs (AMD EPYC)."]}}